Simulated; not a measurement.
{"formula": "Zn3TeS2", "space_group": "Cc", "property": "elastic stiffness", "method": {"name": "r²SCAN, from the stresses under strains of about 1% with the atoms relaxed, at 0 K", "program": "dft", "known_error": "In our tests of r²SCAN on semiconductors and insulators without moments, the bulk modulus was typically 6% from the measured one (167 crystals), and the shear modulus 4%, mostly too high (57)."}, "notes": ["The constants are the independent ones, in Voigt's notation, with x along a and y in the plane of a and b.", "The first three moduli are a polycrystal's, as Hill's means of Reuss's and Voigt's bounds, and they give the sound speeds and the Debye temperature. The hydrostatic bulk modulus is a single crystal's, in the limit of zero pressure. The minimum conductivity is Cahill's estimate of what vibrations alone would carry in the same solid fully disordered, at high temperature, and isn't the crystal's.", "An elastically stable crystal can still have unstable vibrations.", "The values leave out spin–orbit coupling.", "The remaining notes are on the crystal's structure and ground state.", "The gap in r²SCAN is typically 20 to 30% too narrow, by our tests."], "structure": {"cell": {"a": 6.892, "b": 11.947, "c": 6.883, "beta": 109.35}, "sites": [["Zn", "4a", 0, 0.0813, 0], ["Zn", "4a", 0.0364, 0.2355, 0.5024], ["Zn", "4a", 0.0448, 0.3992, 0.0326], ["Te", "4a", 0.4021, 0.0859, 0.1348], ["S", "4a", 0.4005, 0.2568, 0.6369], ["S", "4a", 0.4021, 0.4171, 0.1359]], "relaxed_in": "r²SCAN", "starting_structure": "a calculated one from the Alexandria database"}, "values": {"bulk_modulus_GPa": 66.2, "shear_modulus_GPa": 31.7, "young_modulus_GPa": 82.0, "poisson_ratio": 0.29, "elastically_stable": true, "elastic_constants_GPa": {"C11": 117, "C12": 45.7, "C13": 36.3, "C22": 116, "C23": 37.3, "C33": 124, "C44": 28.1, "C55": 27.2, "C66": 35.8, "C15": 11.2, "C25": -11.1, "C35": -0.5, "C46": -11.5}, "density_g_per_cm3": 4.82, "hydrostatic_bulk_modulus_GPa": 66.2, "bulk_modulus_bounds_GPa": [66.2, 66.2], "shear_modulus_bounds_GPa": [29.3, 34.1], "universal_anisotropy_index": 0.81, "bulk_over_shear_modulus": 2.09, "young_moduli_along_x_y_z_GPa": [86.4, 85.5, 107], "linear_compressibilities_along_x_y_z_per_TPa": [5.0, 5.0, 5.12], "longitudinal_sound_speed_km_per_s": 4.74, "transverse_sound_speed_km_per_s": 2.56, "mean_sound_speed_km_per_s": 2.86, "debye_temperature_K": 303, "minimum_lattice_thermal_conductivity_W_per_m_K": 0.69}, "ground_state": {"method": "r²SCAN", "program": "dft", "energy_above_hull_meV_per_atom": 42, "magnetic_order": "none"}, "run_times": {"this_property": ["r²SCAN relaxation in a fixed cell for the elastic constants, 8 runs (12 atoms, 80 k-points, 4 steps): 14 to 30 s each on 16 vCPUs, summing to 2.7 min."]}}